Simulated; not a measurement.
{"formula": "Ba7SrAu3", "space_group": "Cm", "property": "relaxed structure and formation energy", "method": {"name": "r²SCAN+rVV10", "program": "dft", "known_error": "On layered crystals in our tests, it missed measured formation enthalpies by 0.08 eV per atom and volumes by 1.9% on average. Its competing phases and elements may have used any of our builds. Put on one zero, their energies agreed within 0.13 meV per atom in nine of ten, but about one magnetic run in fifty ended in another state."}, "notes": ["A learned potential took the relaxation's first steps, and DFT finished it. No distortion of lower symmetry was looked for, except any that an order of spins or orbitals brings, so the crystal may be unstable against one.", "The values with spin–orbit coupling rest on a further run, with no atom moved and the spins started along c. All the others leave it out.", "The hull is built from a list of measured and predicted phases of these elements, in the same method. Most of those were relaxed by a learned potential and then loosely by DFT, which in a few left the potential's cell as it was.", "In our tests the cohesive energies of 22 transition metals missed by 0.4 eV per atom on average, and a compound carries its elements' errors in proportion.", "The states at the Fermi level are averaged over about 0.1 eV.", "A label such as Ba1 counts that element's sites, in the structure's order.", "The formation energy is relative to bcc Ba, fcc Sr (ferromagnetic in r²SCAN+rVV10, unlike the real metal; the moments lower that metal by about 8 meV per Sr atom) and fcc Au.", "Our list of phases has no other structure of this formula, so none was compared."], "caution": "Some of these results are doubtful; see the notes after them.", "structure": {"cell": {"a": 15.038, "b": 9.28, "c": 10.989, "beta": 133.14}, "sites": [["Ba", "2a", 0, 0, 0], ["Ba", "2a", 0.0963, 0, 0.6775], ["Ba", "2a", 0.5013, 0, 0.0038], ["Ba", "4b", 0.2588, 0.2548, 0.5105], ["Ba", "4b", 0.3434, 0.2443, 0.1706], ["Sr", "2a", 0.6007, 0, 0.6715], ["Au", "2a", 0.5513, 0, 0.3432], ["Au", "4b", 0.2961, 0.2523, 0.8367]], "relaxed_in": "r²SCAN+rVV10", "before_relaxation": {"source": "a calculated one from the Alexandria database", "space_group": "Cm", "cell": {"a": 15.164, "b": 9.426, "c": 11.113, "beta": 132.87}, "sites": [["Ba", "2a", 0, 0, 0], ["Ba", "2a", 0.098, 0, 0.6795], ["Ba", "2a", 0.5007, 0, 0.0051], ["Ba", "4b", 0.2579, 0.2551, 0.5101], ["Ba", "4b", 0.3441, 0.2441, 0.1717], ["Sr", "2a", 0.6031, 0, 0.6727], ["Au", "2a", 0.5514, 0, 0.3443], ["Au", "4b", 0.2967, 0.2529, 0.8376]]}}, "values": {"formation_energy_eV_per_atom": -0.42, "energy_above_hull_meV_per_atom": 19, "cohesive_energy_eV_per_atom": 3.05, "band_gap_eV": 0.0, "states_at_fermi_level_per_eV_per_atom": 0.72, "unenhanced_sommerfeld_coefficient_mJ_per_K2_per_mol_of_atoms": 1.7, "density_g_per_cm3": 4.87, "volume_Å3_per_atom": 50.86, "magnetic_order": "ferromagnetic", "kind_of_order_is_decided_in_this_method": false, "net_moment_μB_per_formula_unit": 0.56, "formation_energy_with_spin_orbit_eV_per_atom": -0.418, "band_gap_with_spin_orbit_eV": 0.0, "states_at_fermi_level_with_spin_orbit_per_eV_per_atom": 0.74, "dimensions_of_bonding": 2, "is_polar": true, "nearest_neighbours_Å": {"Sr–Au": 3.15, "Ba–Au": 3.22}, "neighbours": {"Ba1, Ba2, Ba4 and Ba5": "2 Au at 3.22 to 3.23 Å (90 to 93° apart)", "Ba3": "3 Au at 3.26 Å", "Sr": "3 Au at 3.15 Å", "Au1 and Au2": "1 Sr at 3.15 Å and 5 Ba at 3.22 to 3.26 Å"}, "lowest_mixture_of_other_formulas": [{"formula": "Ba3Au2", "space_group": "R-3", "share_of_atoms": 0.527, "formation_energy_eV_per_atom": -0.629, "structure_is_from": "the Materials Project"}, {"formula": "Ba13Sr2", "space_group": "P-1", "share_of_atoms": 0.334, "formation_energy_eV_per_atom": -0.021, "structure_is_from": "Alexandria"}, {"formula": "Ba2Sr3Au4", "space_group": "P2_1/c", "share_of_atoms": 0.139, "formation_energy_eV_per_atom": -0.716, "structure_is_from": "Alexandria"}], "energy_above_that_mixture_meV_per_atom": 19}, "notes_on_the_results": {"notes": ["The strongest bonds, judged by their lengths, form layers, and the shortest contact between those is Ba–Ba at 4.64 Å.", "The relaxed crystal is itself among the listed phases, one from Alexandria.", "The magnetic order is undecided, since no order with opposed spins was tried. DFT often gives a metal weak moments that the real one lacks, so this one's may not be real."]}, "run_times": {"relaxation_and_ground_state": ["The learned potential PET-MAD, first guess at the structure, which DFT may not use (11 atoms): 10 s on 4 vCPUs (AMD EPYC).", "r²SCAN+rVV10 single point (11 atoms, 18 k-points, spin-polarised): 75 s on 4 vCPUs (AMD EPYC).", "r²SCAN+rVV10 single point, 3 runs (11 atoms, 4×4×4 k-mesh, light settings): from 12 s to 47 s (spin-polarised) on 16 vCPUs (AMD EPYC), summing to 1.8 min.", "r²SCAN+rVV10 relaxation, 4 runs (11 atoms): from 22 s (180 k-points, 2 steps) to 3.1 min (180 k-points, spin-polarised, 2 steps) on 16 vCPUs (AMD EPYC), summing to 6.9 min.", "r²SCAN+rVV10 single point with band energies (11 atoms, 180 k-points, bands at 106 k-points, spin-polarised): 3.0 min on 16 vCPUs (AMD EPYC).", "r²SCAN+rVV10 single point with density of states (11 atoms, 32 k-points, 256-point k-mesh for the density of states, spin-polarised): 74 s on 16 vCPUs (AMD EPYC).", "r²SCAN+rVV10+SOC single point with density of states (11 atoms, 32 k-points, 256-point k-mesh for the density of states): 5.7 min on 16 vCPUs (AMD EPYC).", "Together these used 5.0 vCPU-hours."]}}